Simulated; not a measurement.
{"formula": "C15H14Cl2CuN6O2", "space_group": "P-1", "property": "relaxed structure and formation energy", "method": {"name": "r²SCAN+rVV10", "program": "dft", "known_error": "On molecular and organic crystals with hydrogen in our tests, none with a Hubbard U, it put 14 formation energies 0.1 eV per atom below their measured enthalpies, and made volumes 5% too small, on average. Its competing phases and elements may have used any of our builds. Put on one zero, their energies agreed within 0.13 meV per atom in nine of ten, but about one magnetic run in fifty ended in another state."}, "notes": ["The hull is built from a list of measured and predicted phases of these elements, in the same method. Most of those were relaxed by a learned potential and then loosely by DFT, which in a few left the potential's cell as it was.", "In our tests the cohesive energies of 22 transition metals missed by 0.4 eV per atom on average, and a compound carries its elements' errors in proportion.", "The formation energy leaves out zero-point energy, which matters with so much hydrogen.", "An organic compound can lie far above the hull and still keep, since its bonds change only over high barriers.", "The groups are judged by their atoms' distances, and leave out bonds to metals.", "A label such as C1 counts that element's sites, in the structure's order.", "The formation energy is relative to fcc Cu, graphite, O₂ molecules, N₂ molecules, H₂ molecules and Cl₂ molecules.", "Our list of phases has no other structure of this formula, so none was compared.", "r²SCAN binds monovalent Cu in halides too weakly against divalent Cu and the metal, by 0.3 to 0.5 eV for each Cu atom in our tests against measurement. So it makes the real CuCl, CuBr and CuI unstable, and halides with less Cu too stable.", "Without a U, the gap in r²SCAN+rVV10 of a compound with moments on an open d shell can be several times too narrow.", "r²SCAN+rVV10 can choose the wrong magnetic order, or give one to a crystal that really has none."], "caution": "Some of these results are doubtful; see the notes after them.", "structure": {"cell": {"a": 9.342, "b": 9.38, "c": 11.768, "alpha": 95.6, "beta": 105.01, "gamma": 118.98}, "sites": [["Cu", "2i", 0.0001, 0.0875, 0.1322], ["C", "2i", 0.1187, 0.7465, 0.3512], ["C", "2i", 0.1893, 0.863, 0.4757], ["C", "2i", 0.2039, 0.7377, 0.9108], ["C", "2i", 0.2078, 0.6075, 0.8444], ["C", "2i", 0.2778, 0.8132, 0.5761], ["C", "2i", 0.3116, 0.4463, 0.5442], ["C", "2i", 0.313, 0.3059, 0.5682], ["C", "2i", 0.3335, 0.8391, 0.0245], ["C", "2i", 0.3393, 0.5733, 0.8834], ["C", "2i", 0.4032, 0.3827, 0.2882], ["C", "2i", 0.4055, 0.5267, 0.2639], ["C", "2i", 0.4515, 0.3194, 0.6628], ["C", "2i", 0.4561, 0.601, 0.6191], ["C", "2i", 0.4657, 0.8078, 0.063], ["C", "2i", 0.4696, 0.6787, 0.9937], ["O", "2i", 0.013, 0.4199, 0.6422], ["O", "2i", 0.4249, 0.8227, 0.5478], ["N", "2i", 0.0184, 0.3766, 0.2613], ["N", "2i", 0.0631, 0.7408, 0.8411], ["N", "2i", 0.0651, 0.5423, 0.7412], ["N", "2i", 0.2809, 0.2136, 0.237], ["N", "2i", 0.338, 0.126, 0.2901], ["N", "2i", 0.4947, 0.2354, 0.3746], ["H", "2i", 0.0553, 0.7859, 0.2809], ["H", "2i", 0.0844, 0.8675, 0.4972], ["H", "2i", 0.2188, 0.7332, 0.3287], ["H", "2i", 0.1911, 0.6837, 0.5778], ["H", "2i", 0.2043, 0.182, 0.5126], ["H", "2i", 0.2069, 0.4363, 0.4706], ["H", "2i", 0.2817, 0.9897, 0.4726], ["H", "2i", 0.3006, 0.5168, 0.1905], ["H", "2i", 0.3305, 0.9383, 0.0773], ["H", "2i", 0.3384, 0.4721, 0.8296], ["H", "2i", 0.3272, 0.8997, 0.6654], ["H", "2i", 0.4434, 0.2042, 0.6783], ["H", "2i", 0.4197, 0.3352, 0.9717], ["H", "2i", 0.4257, 0.1142, 0.8521], ["Cl", "2i", 0.046, 0.1687, 0.9577], ["Cl", "2i", 0.0929, 0.017, 0.7178]], "relaxed_in": "r²SCAN+rVV10", "before_relaxation": {"source": "a measured one from the Crystallography Open Database", "space_group": "P-1", "cell": {"a": 9.507, "b": 9.578, "c": 11.916, "alpha": 96.85, "beta": 105.61, "gamma": 117.54}, "sites": [["Cu", "2i", 0.0021, 0.0887, 0.1337], ["C", "2i", 0.1204, 0.744, 0.3502], ["C", "2i", 0.1973, 0.8626, 0.4742], ["C", "2i", 0.1992, 0.7354, 0.9072], ["C", "2i", 0.2015, 0.6059, 0.842], ["C", "2i", 0.2874, 0.8169, 0.5739], ["C", "2i", 0.3124, 0.4463, 0.5477], ["C", "2i", 0.3145, 0.3136, 0.5766], ["C", "2i", 0.3289, 0.8376, 0.0192], ["C", "2i", 0.3321, 0.5719, 0.8814], ["C", "2i", 0.4037, 0.3824, 0.2898], ["C", "2i", 0.4058, 0.5206, 0.2612], ["C", "2i", 0.4525, 0.3294, 0.671], ["C", "2i", 0.4564, 0.5987, 0.6181], ["C", "2i", 0.4579, 0.8066, 0.0575], ["C", "2i", 0.46, 0.6776, 0.9895], ["O", "2i", 0.0048, 0.4138, 0.6411], ["O", "2i", 0.4201, 0.8089, 0.5394], ["N", "2i", 0.0242, 0.3817, 0.2627], ["N", "2i", 0.0583, 0.7372, 0.8387], ["N", "2i", 0.0593, 0.539, 0.7402], ["N", "2i", 0.282, 0.2176, 0.2431], ["N", "2i", 0.34, 0.1338, 0.2989], ["N", "2i", 0.4957, 0.2439, 0.3803], ["H", "2i", 0.0652, 0.7801, 0.2895], ["H", "2i", 0.1075, 0.8697, 0.4934], ["H", "2i", 0.2074, 0.7347, 0.3283], ["H", "2i", 0.2086, 0.7114, 0.5807], ["H", "2i", 0.2218, 0.209, 0.5326], ["H", "2i", 0.2216, 0.436, 0.4855], ["H", "2i", 0.2778, 0.9706, 0.4722], ["H", "2i", 0.3152, 0.5112, 0.1992], ["H", "2i", 0.3277, 0.9223, 0.0652], ["H", "2i", 0.3317, 0.4845, 0.8377], ["H", "2i", 0.3372, 0.899, 0.6513], ["H", "2i", 0.4471, 0.235, 0.6878], ["H", "2i", 0.4478, 0.3364, 0.9808], ["H", "2i", 0.4525, 0.1268, 0.8687], ["Cl", "2i", 0.0438, 0.1636, 0.9603], ["Cl", "2i", 0.0927, 0.0106, 0.7207]]}}, "values": {"formation_energy_eV_per_atom": -0.023, "energy_above_hull_meV_per_atom": 392, "cohesive_energy_eV_per_atom": 4.76, "band_gap_eV": 1.29, "gap_is_direct": false, "least_direct_gap_eV": 1.3, "density_g_per_cm3": 1.76, "volume_Å3_per_atom": 10.51, "magnetic_order": "ferromagnetic", "kind_of_order_is_decided_in_this_method": false, "net_moment_μB_per_formula_unit": 1.0, "covalent_groups_of_non_metals_per_formula_unit": {"C15H14N6O2": 1}, "dimensions_of_bonding": 1, "is_polar": false, "nearest_neighbours_Å": {"C–H": 1.08, "N–N": 1.3, "O–N": 1.35, "C–N": 1.36, "Cu–N": 1.99, "Cu–Cl": 2.27}, "neighbours": {"Cu": "2 N at 1.99 and 2.20 Å and 3 Cl (1 at 2.27, 1 at 2.31 and 1 at 2.33 Å) [CuN₂Cl₃ square pyramid; 1 more N at 2.88 Å]", "C1 and C5": "2 H at 1.09 Å (110 to 111° apart), 1 O at 1.46 to 1.47 Å and 1 C at 1.51 Å (O–C–C 105 to 106°)", "C2": "2 H at 1.09 Å (107° apart) and 2 C at 1.51 Å (C–C–C 113°)", "C3, C4, C10 and C13": "1 N at 1.36 to 1.37 Å and 2 C at 1.39 to 1.41 Å", "C6, C7, C8, C9, C11, C12, C14 and C15": "1 H at 1.08 Å and 2 C at 1.38 to 1.41 Å (C–C–C 115 to 122°)", "O1 and O2": "1 N at 1.35 Å and 1 C at 1.46 to 1.47 Å (N–O–C 111°)", "N1 and N5": "2 N at 1.30 to 1.33 Å (107° apart)", "N2 and N4": "1 N at 1.30 Å, 1 C at 1.37 Å (N–N–C 109 to 110°) and 1 Cu at 1.99 to 2.20 Å", "N3 and N6": "1 N at 1.33 Å, 1 O at 1.35 Å and 1 C at 1.36 Å", "H1, H2, H3, H4, H5, H6, H7, H8, H9, H10, H11, H12, H13 and H14": "1 C at 1.08 to 1.09 Å", "Cl1": "2 Cu at 2.31 and 2.33 Å (93° apart)", "Cl2": "1 Cu at 2.27 Å"}, "shortest_distances_of_other_pairs_Å": {"Cu–Cu": 3.37}, "lowest_mixture_of_other_formulas": [{"formula": "C", "share_of_atoms": 0.35}, {"formula": "NH4Cl", "space_group": "P-43m", "share_of_atoms": 0.3, "formation_energy_eV_per_atom": -0.706, "structure_is_from": "the Materials Project"}, {"formula": "NH4CH2O2N", "space_group": "Ibam", "share_of_atoms": 0.275, "formation_energy_eV_per_atom": -0.731, "structure_is_from": "the Materials Project"}, {"formula": "N2", "space_group": "P4_2/mnm", "share_of_atoms": 0.05, "formation_energy_eV_per_atom": -0.047, "structure_is_from": "the Materials Project"}, {"formula": "Cu", "share_of_atoms": 0.025}], "energy_above_that_mixture_meV_per_atom": 392}, "measured": ["Measured at 294 K: a = 9.507 Å, b = 9.578 Å, c = 11.916 Å, α = 96.85°, β = 105.61° and γ = 117.54° (Sasmal et al., Dalton transactions, 2014; COD 7029472). The relaxed volume is 5.4% smaller. In the measured cell, the relaxed fractional coordinates put every atom but H within 0.14 Å of its measured place, and every H within 0.29 Å. A measured place of H is often rough, above all where it was found with X-rays, which hardly see H and put it too near the atom that it is bonded to."], "notes_on_the_results": {"notes": ["DFT reaches this structure both by itself and after a learned potential has taken the relaxation's first steps. No distortion of lower symmetry was looked for, except any that an order of spins or orbitals brings, so the crystal may be unstable against one.", "Its volume ends 5% smaller than in the measured structure from which it began. The calculation leaves out thermal and zero-point expansion.", "Through its 3 Cl, Cu shares an edge with 1 Cu. That count leaves out C, O and N.", "The strongest bonds, judged by their lengths, form chains, and the shortest contact between those is H–H at 2.30 Å. Between atoms other than H it is C–O at 3.20 Å.", "The magnetic order is undecided, since the lowest states are too close to rank with confidence.", "The gap depends on the order: in r²SCAN+rVV10 and on the same k-points, another state, with opposed spins and no net moment, has a gap that is 0.15 eV wider.", "The band gap runs from the top of the valence bands at the zone-boundary point k = (0.5, 0, −0.5) in the majority spin to the bottom of the conduction bands at the zone-boundary point k = (0.5, 0, −0.5) in the other. The least direct gap within one spin lies at the zone-boundary point k = (0.5, 0, −0.5). Here k is in the reciprocal axes of the conventional cell."]}, "run_times": {"relaxation_and_ground_state": ["The learned potential PET-MAD, first guess at the structure, which DFT may not use (80 atoms): 66 s on 4 vCPUs (AMD EPYC).", "r²SCAN+rVV10 single point, 22 runs: from 8 s (80 atoms, 8 k-points, light settings) to 30 s (160 atoms, 6 k-points, spin-polarised, light settings) on 16 vCPUs, summing to 7.1 min.", "r²SCAN+rVV10 relaxation, 5 runs (80 atoms, spin-polarised): from 49 s to 92 s (both of those: 48 k-points, 2 steps) on 16 vCPUs (AMD EPYC), summing to 5.6 min.", "r²SCAN+rVV10 single point with band energies, 2 runs (80 atoms, 48 k-points, spin-polarised): 71 s (bands at 40 k-points) and 1.7 min (bands at 65 k-points) on 16 vCPUs (AMD EPYC).", "Together these used 4.2 vCPU-hours."]}}